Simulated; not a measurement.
{"material": "amorphous P₀.₉Y₀.₁O₂.₄ on GaN", "family": "amorphous insulators on GaN and silicon carbide", "design": {"channel": "GaN", "host": "P", "guest": "Y", "share": 0.1, "nitrogen": 0}, "what": "one cell of amorphous P₀.₉Y₀.₁O₂.₄", "formula": "Y3O77P29", "method": "Quenched from the melt with the learned potential PET-MAD, which also gave the vibrations, and relaxed with its cell in r²SCAN (our DFT code). The gap with vibrations is from one snapshot, so its difference from the gap at rest is noisy. A gap is at Γ. It passes over one filled level for every 20 anions, and up to as many empty ones that are spread over fewer than ten atoms. The optical permittivity is from r²SCAN in VASP.", "check_against_measurements": {"summary": "Barriers for holes were compared with 18 photoemission values from three groups, mostly of simple oxides on GaN. A change of insulator within one group's values was 0.63 eV off, against 1.03 eV for predicting no change, but among the metal oxides alone it was hardly better than predicting no change. Barriers for electrons failed the same check (1.6 eV off, no better than no change), and oxynitrides, the interface's own dipole and the other properties are unchecked.", "properties": {"barrier for holes": {"bar": "missed, with an error in a change of 0.63 eV, where 0.5 was allowed and predicting no change gives 1.03", "least_change_taken_as_resolved": "0.65 eV"}}, "failed": {"barrier for electrons": "an error in a change of 1.63 eV, against a bar of 0.50 and 1.60 for predicting no change"}}, "known_limit": "Against 12 measured cases on GaN and SiC, ten of this method's conduction edges were within about 0.8 eV, as often high as low. MgO's was about 3 eV too low, and that of an oxide of Al and Ti 1.5 eV too high. So a change in the barrier for electrons between insulators was no better than predicting none.", "caveats": ["By our own rule, a cell is partly crystallised if its cations' strongest Bragg peak is over half a perfect crystal's. Glassy ones have 0.15 to 0.4 of it, and some lie between.", "The hybrid's gaps of these glasses can miss those of real films by about 2 eV either way. Silica's is 9.9 eV against a measured 8.9 (Afanas'ev and Stesmans, 2000), and MgO's barriers on GaN are 2.3 eV for holes and 0.1 for electrons, against a measured 1.2 and 2.8 (Supardan and colleagues, 2019)."], "quench_ps": 13.8, "partly_crystallised": false, "density_g_cm3": 2.066, "optical_permittivity_zz": 2.004, "gap_ev": {"r2scan": 5.374, "hse06": 6.506, "dielectric_dependent_pbe0": 9.912, "dielectric_dependent_pbe0_with_vibrations": 9.235}, "cations": {"P": {"anions_around": 4.034, "median_bond_angstrom": 1.572}, "Y": {"anions_around": 6.667, "median_bond_angstrom": 2.288}}, "largest_force_left_ev_angstrom": 0.042, "structure_from_learned_potential": {"lattice_angstrom": [[12.829, 0.0, 0.0], [0.0, 12.829, 0.0], [0.0, 0.0, 12.829]], "sites_fractional": [["O", 0.1621, 0.0991, 0.356], ["O", 0.0363, 0.2181, 0.0307], ["O", 0.1296, 0.2263, 0.2058], ["P", 0.939, 0.004, 0.9328], ["P", 0.2703, 0.8524, 0.5334], ["O", 0.2503, 0.5539, 0.1477], ["O", 0.6517, 0.2809, 0.1052], ["P", 0.5319, 0.5116, 0.2648], ["P", 0.8379, 0.3406, 0.8976], ["O", 0.9124, 0.0084, 0.3773], ["P", 0.6841, 0.3559, 0.1946], ["O", 0.5719, 0.4005, 0.2254], ["O", 0.1315, 0.709, 0.1561], ["P", 0.7289, 0.1633, 0.3189], ["P", 0.525, 0.9505, 0.8082], ["P", 0.1421, 0.5774, 0.5916], ["O", 0.7285, 0.7549, 0.9539], ["O", 0.0435, 0.0519, 0.1992], ["P", 0.3716, 0.0898, 0.9164], ["O", 0.135, 0.237, 0.8607], ["O", 0.5665, 0.5842, 0.1697], ["O", 0.2656, 0.6061, 0.3314], ["O", 0.0032, 0.0969, 0.8818], ["P", 0.9221, 0.12, 0.414], ["O", 0.417, 0.4538, 0.6677], ["O", 0.0016, 0.3651, 0.1548], ["P", 0.4974, 0.2803, 0.907], ["O", 0.9474, 0.28, 0.863], ["O", 0.5612, 0.7356, 0.0528], ["O", 0.6011, 0.0341, 0.7991], ["O", 0.4084, 0.5054, 0.2451], ["O", 0.6252, 0.1372, 0.3546], ["O", 0.7573, 0.4405, 0.1656], ["O", 0.2883, 0.2709, 0.7432], ["P", 0.05, 0.8497, 0.8262], ["O", 0.1085, 0.7497, 0.8659], ["O", 0.2702, 0.0973, 0.8438], ["O", 0.7975, 0.2504, 0.9794], ["O", 0.9036, 0.0287, 0.0374], ["P", 0.6081, 0.7684, 0.9447], ["O", 0.0644, 0.504, 0.6257], ["O", 0.1814, 0.3516, 0.063], ["O", 0.8126, 0.1768, 0.4137], ["O", 0.2223, 0.6078, 0.6815], ["P", 0.3115, 0.6947, 0.6976], ["O", 0.2619, 0.7934, 0.6477], ["O", 0.2298, 0.664, 0.9915], ["O", 0.2516, 0.8592, 0.9522], ["O", 0.2968, 0.7129, 0.8218], ["P", 0.0323, 0.2128, 0.9125], ["O", 0.5682, 0.6877, 0.862], ["O", 0.1499, 0.1294, 0.6979], ["P", 0.6873, 0.2056, 0.0109], ["O", 0.6834, 0.0959, 0.0347], ["O", 0.9138, 0.9608, 0.6658], ["Y", 0.8962, 0.9691, 0.207], ["O", 0.9861, 0.1853, 0.3301], ["O", 0.1635, 0.9006, 0.5244], ["O", 0.6416, 0.5327, 0.9587], ["O", 0.5755, 0.8758, 0.9195], ["O", 0.423, 0.9882, 0.8756], ["O", 0.4531, 0.3363, 0.9942], ["P", 0.1658, 0.6151, 0.0842], ["O", 0.7271, 0.672, 0.1306], ["O", 0.8883, 0.6682, 0.0289], ["O", 0.8541, 0.9735, 0.8532], ["O", 0.4905, 0.869, 0.7374], ["O", 0.9935, 0.8162, 0.2442], ["P", 0.8553, 0.8991, 0.7452], ["P", 0.0886, 0.1304, 0.2752], ["P", 0.4832, 0.4533, 0.7578], ["Y", 0.9146, 0.5054, 0.1083], ["O", 0.7552, 0.8493, 0.7336], ["O", 0.9744, 0.6164, 0.235], ["P", 0.2274, 0.7577, 0.9104], ["O", 0.6156, 0.2454, 0.9207], ["O", 0.942, 0.8101, 0.7888], ["P", 0.0405, 0.7113, 0.2468], ["O", 0.106, 0.6993, 0.3513], ["P", 0.0945, 0.3032, 0.1171], ["O", 0.5655, 0.5427, 0.3673], ["O", 0.3515, 0.0984, 0.0267], ["O", 0.3803, 0.6986, 0.1947], ["P", 0.8018, 0.7393, 0.0566], ["O", 0.8201, 0.8435, 0.1025], ["O", 0.0786, 0.5518, 0.0471], ["P", 0.6099, 0.6988, 0.1632], ["O", 0.5967, 0.5145, 0.7581], ["O", 0.2134, 0.5502, 0.4889], ["O", 0.7295, 0.2904, 0.2837], ["O", 0.0222, 0.9118, 0.9314], ["O", 0.1079, 0.9142, 0.7518], ["O", 0.7714, 0.3523, 0.8074], ["O", 0.876, 0.4292, 0.963], ["P", 0.3316, 0.6034, 0.2313], ["O", 0.1116, 0.6818, 0.5325], ["O", 0.5111, 0.3417, 0.8003], ["O", 0.4162, 0.6643, 0.672], ["P", 0.5761, 0.5624, 0.8711], ["P", 0.1948, 0.6599, 0.428], ["P", 0.2192, 0.1866, 0.7729], ["O", 0.786, 0.1052, 0.2339], ["O", 0.4573, 0.5215, 0.8641], ["O", 0.2726, 0.7495, 0.453], ["O", 0.366, 0.9096, 0.5198], ["O", 0.4439, 0.1788, 0.8665], ["O", 0.9708, 0.1303, 0.5194], ["O", 0.5989, 0.7704, 0.2487], ["Y", 0.0683, 0.0178, 0.6018]]}, "structure_after_r2scan": {"lattice_angstrom": [[12.669, 0.224, 0.425], [0.224, 12.985, 0.067], [0.425, 0.067, 11.728]], "sites_fractional": [["O", 0.1154, 0.0901, 0.3893], ["O", 0.0218, 0.2098, 0.0331], ["O", 0.1163, 0.2034, 0.2142], ["P", 0.9203, 0.0061, 0.9377], ["P", 0.281, 0.8475, 0.5113], ["O", 0.2562, 0.5395, 0.1502], ["O", 0.667, 0.3304, 0.0673], ["P", 0.527, 0.5016, 0.2856], ["P", 0.8661, 0.3551, 0.8656], ["O", 0.8907, 0.0072, 0.4109], ["P", 0.6875, 0.3557, 0.1935], ["O", 0.5727, 0.3913, 0.2439], ["O", 0.1281, 0.6924, 0.1793], ["P", 0.6911, 0.1507, 0.3283], ["P", 0.5459, 0.9526, 0.7927], ["P", 0.151, 0.5997, 0.6591], ["O", 0.7399, 0.7434, 0.9458], ["O", 0.0285, 0.0325, 0.2109], ["P", 0.3813, 0.1012, 0.8875], ["O", 0.1452, 0.1801, 0.8599], ["O", 0.5622, 0.5721, 0.1773], ["O", 0.2379, 0.5804, 0.3508], ["O", 0.9669, 0.1043, 0.8728], ["P", 0.8833, 0.1213, 0.4384], ["O", 0.4173, 0.4818, 0.6268], ["O", 0.9992, 0.3561, 0.1705], ["P", 0.4991, 0.2924, 0.8758], ["O", 0.9823, 0.2913, 0.8394], ["O", 0.5614, 0.7199, 0.0448], ["O", 0.6308, 0.0253, 0.7788], ["O", 0.4037, 0.4907, 0.2688], ["O", 0.5804, 0.1606, 0.3664], ["O", 0.7634, 0.4395, 0.198], ["O", 0.2736, 0.285, 0.7324], ["P", 0.0645, 0.8692, 0.8257], ["O", 0.1334, 0.7772, 0.8702], ["O", 0.309, 0.0943, 0.781], ["O", 0.8075, 0.2566, 0.9294], ["O", 0.8772, 0.0287, 0.0532], ["P", 0.6195, 0.7588, 0.9302], ["O", 0.0782, 0.5436, 0.7342], ["O", 0.1794, 0.3267, 0.0558], ["O", 0.7682, 0.1691, 0.4322], ["O", 0.2519, 0.6335, 0.7217], ["P", 0.3395, 0.7206, 0.7084], ["O", 0.284, 0.8116, 0.6471], ["O", 0.2346, 0.6646, 0.9939], ["O", 0.2498, 0.8623, 0.0112], ["O", 0.3316, 0.7585, 0.8404], ["P", 0.0324, 0.2007, 0.9033], ["O", 0.589, 0.6851, 0.834], ["O", 0.1665, 0.1385, 0.6514], ["P", 0.6915, 0.2374, 0.9791], ["O", 0.6737, 0.1361, 0.0269], ["O", 0.9218, 0.9546, 0.6484], ["Y", 0.8774, 0.951, 0.2308], ["O", 0.9467, 0.1771, 0.3308], ["O", 0.1731, 0.8983, 0.5078], ["O", 0.6508, 0.5231, 0.9319], ["O", 0.5869, 0.8669, 0.9072], ["O", 0.4484, 0.9994, 0.8797], ["O", 0.4485, 0.3417, 0.976], ["P", 0.1693, 0.606, 0.0916], ["O", 0.7239, 0.661, 0.1377], ["O", 0.8983, 0.6625, 0.0338], ["O", 0.846, 0.9612, 0.8545], ["O", 0.5014, 0.8841, 0.7131], ["O", 0.9764, 0.7996, 0.2704], ["P", 0.8678, 0.8883, 0.7365], ["P", 0.0564, 0.1178, 0.2875], ["P", 0.484, 0.4698, 0.7204], ["Y", 0.9191, 0.4998, 0.1182], ["O", 0.7773, 0.8256, 0.7246], ["O", 0.9654, 0.6022, 0.2613], ["P", 0.2414, 0.7763, 0.9364], ["O", 0.6248, 0.2751, 0.8777], ["O", 0.9664, 0.8145, 0.7864], ["P", 0.0276, 0.6958, 0.2755], ["O", 0.0825, 0.6851, 0.3934], ["P", 0.0877, 0.287, 0.1199], ["O", 0.5565, 0.5344, 0.3954], ["O", 0.3254, 0.1239, 0.9962], ["O", 0.3708, 0.682, 0.2174], ["P", 0.8038, 0.7298, 0.0607], ["O", 0.8119, 0.8328, 0.1114], ["O", 0.0865, 0.5439, 0.0499], ["P", 0.6009, 0.6865, 0.1692], ["O", 0.6044, 0.5153, 0.7152], ["O", 0.1988, 0.5488, 0.5387], ["O", 0.7249, 0.2572, 0.2521], ["O", 0.0194, 0.9269, 0.9403], ["O", 0.117, 0.9416, 0.7459], ["O", 0.8222, 0.3859, 0.7596], ["O", 0.8863, 0.4267, 0.96], ["P", 0.3227, 0.5855, 0.25], ["O", 0.1157, 0.6965, 0.5859], ["O", 0.4989, 0.3535, 0.7576], ["O", 0.4436, 0.6832, 0.6689], ["P", 0.5873, 0.561, 0.8412], ["P", 0.1826, 0.6511, 0.4604], ["P", 0.2288, 0.1838, 0.741], ["O", 0.7433, 0.0639, 0.2597], ["O", 0.4643, 0.532, 0.8427], ["O", 0.271, 0.7316, 0.4536], ["O", 0.3779, 0.8918, 0.4659], ["O", 0.4642, 0.1849, 0.8384], ["O", 0.9323, 0.1477, 0.5451], ["O", 0.5783, 0.7592, 0.2595], ["Y", 0.0708, 0.0294, 0.5683]]}, "run_times": ["r²SCAN and HSE06 on the channel's crystal in our DFT code (4 atoms): 11 s on 16 vCPUs (Intel Xeon).", "melt, quench and vibrations of the glass with PET-MAD, 6 runs (109 atoms): 833 to 933 s each on 4 vCPUs (Intel Xeon).", "r²SCAN relaxation of the glass in our DFT code, 6 runs (109 atoms): 561 to 1,799 s each on 16 vCPUs (AMD EPYC, Intel Xeon).", "levels of the glass in our DFT code, once with HSE06 and twice with dielectric-dependent PBE0, 6 runs (109 atoms): 258 to 382 s each on 16 vCPUs (AMD EPYC, Intel Xeon).", "melt and quench of the insulator on the channel with PET-MAD, 10 runs (286 atoms): 1,004 to 1,960 s each on 16 vCPUs (AMD EPYC, Intel Xeon).", "r²SCAN relaxation of the stack in our DFT code, 10 runs (376 atoms): 551 to 1,233 s each on 16 vCPUs (AMD EPYC, Intel Xeon)."]}